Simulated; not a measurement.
{"formula": "Tl2CdSnTe4", "space_group": "I-42m", "property": "effective masses", "method": {"name": "r²SCAN+rVV10 without spin–orbit coupling or phonons, as the bare bands' conductivity masses, averaged over each edge's carriers at 300 K", "program": "The DFT code and BoltzTraP2 26.3.1", "known_error": "In our tests against HSE06 with spin–orbit coupling, r²SCAN's mean masses were 8% off for the electrons of 12 semiconductors and 13% off for the holes of nine, which were mostly too light."}, "notes": ["A carrier's mass is the harmonic mean over directions.", "The distance to the next band is the least at one k-point, among the states within 0.1 eV of the edge.", "Spin–orbit coupling on its heavy atoms can change the masses markedly.", "Coordinates of k are in the reciprocal axes of the conventional cell.", "The remaining notes are on the crystal's structure and ground state.", "Without spin–orbit coupling, a narrow gap in r²SCAN+rVV10 of a compound of Sb, Te, Hg or Tl can be too wide as well as too narrow."], "values": {"electron_mass_mₑ": 0.21, "electron_masses_by_direction_mₑ": {"in the ab plane": 0.24, "along c": 0.18}, "electron_density_of_states_mass_mₑ": 0.51, "effective_density_of_conduction_states_at_300_K_per_cm3": 9.3e+18, "conduction_bottom_at": "near k = (0.5, 0.5, 0.26)", "distance_to_the_next_conduction_band_eV": 1.48, "hole_mass_mₑ": 0.41, "hole_masses_by_direction_mₑ": {"in the ab plane": 0.31, "along c": 1.4}, "hole_density_of_states_mass_mₑ": 0.49, "effective_density_of_valence_states_at_300_K_per_cm3": 8.6e+18, "valence_top_at": "zone-boundary point k = (1, 0, 0)", "distance_to_the_next_valence_band_eV": 0.54}, "structure": {"cell": {"a": 8.507, "c": 7.221}, "sites": [["Tl", "4c", 0, 0.5, 0], ["Cd", "2a", 0, 0, 0], ["Sn", "2b", 0, 0, 0.5], ["Te", "8i", 0.1807, 0.1807, 0.2595]], "relaxed_in": "r²SCAN+rVV10", "starting_structure": "a measured one from the Crystallography Open Database"}, "ground_state": {"method": "r²SCAN+rVV10", "program": "dft", "energy_above_hull_meV_per_atom": 0, "magnetic_order": "none"}, "run_times": {"this_property": ["r²SCAN+rVV10 single point with band energies (8 atoms, 5×5×5 k-mesh, bands at 27 k-points): 20 s on 4 vCPUs (AMD EPYC).", "r²SCAN+rVV10 single point with band energies, 5 runs (8 atoms, 5×5×5 k-mesh): from 18 s (bands at 127 k-points) to 22 s (bands at 320 k-points) on 16 vCPUs (AMD EPYC), summing to 97 s.", "BoltzTraP2, band interpolation and Boltzmann transport (8 atoms, 2 bands, 605 irreducible k-points): 11 s on 4 vCPUs (Intel Xeon).", "Together these used 28 vCPU-minutes."]}}